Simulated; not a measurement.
{"material": "Pd₃B on GaN(000-1)", "family": "contacts to nitride semiconductors", "design": {"semiconductor": "GaN", "face": "(000-1)", "contact": "Pd3B"}, "name": "Pd₃B on GaN(000-1)", "semiconductor": "GaN", "semiconductor_face": "(000-1)", "contact": "Pd3B", "contact_structure": "relaxed from COD 1511295", "contact_space_group": "Pnma", "spin": "none, so any magnetic order is left out", "terminating_element": null, "segregated_element": null, "method": "Periodic cells of alternating semiconductor and contact, each with two interfaces and its own orientation of the contact, which takes the strain. The learned potential PET-MAD chose each cell's endings and arrangement. Our DFT code then relaxed all but the semiconductor's middle in r²SCAN (PAW, 480 eV). A barrier joins r²SCAN's Fermi level to the bulk's HSE06 band edges through the electrostatic potential in that middle, with spin–orbit coupling in the valence edge. It is the named face's, and the interface energy is the mean of that face's and the opposite one's. The interface energy is against the bulk semiconductor and the strained contact, whose strain energy is the learned potential's, at the chemical potentials given, which are in the middle of any range that is left free, and against the pure element for any added atoms. That with no reservoir has each cell at the potentials that favour it least, of those that the two crystals allow. A relaxation has settled once its forces are under 0.12 eV/Å and the next step promises under 0.03 eV, or once they are under 0.35 eV/Å and two steps have gained under 0.03 eV.", "check_against_measurements": {"summary": "This method failed its comparison with measurements on such contacts. Against published electron barriers of 13 contacts on GaN and AlN, it was 1.16 eV off (root mean square), though studies of n-type and p-type layers differ by more than that among themselves. Within one study, the difference between two contacts was 1.00 eV off, which is worse than the 0.42 eV of predicting none. AlGaN₂, BN, most compounds and interface energies are unchecked. That comparison came before the search was made to favour stoichiometric faces, and a rerun of most of its cases was still worse than predicting none. The calculated gaps of GaN and AlN are 3.15 and 5.61 eV, against a measured 3.43 (Liu et al., MRS Proceedings) and 6.02 (Physical Review B 82, 075208, 2010). So these values are this method's, and aren't known to be a real contact's.", "properties": {}}, "notes": ["on this polar face the barrier is rough, as the potential's slope in the semiconductor's middle is followed in a straight line to the face", "every interface is clean and at 0 K; the search lets the outer 3 to 4 Å of each crystal mix, which for a reactive metal can take up most or all of the contact, as that may be only 11 Å thick", "the search is short and can miss the lowest arrangement, and the barriers have no image lowering or band bending", "the k-mesh is shifted to leave out the zone's centre, so states at a band's very edge aren't sampled; a negative barrier means that the Fermi level lies in the band, and its size is rough", "VASP supplied the band edges' small steps from the k-mesh to the true extrema, and the spin–orbit shift", "in choosing the cells, any more or less N than a stoichiometric face has was priced at whichever end of the semiconductor's range of chemical potentials favours it least", "the search could add or remove outer atoms, so the element that meets the contact needn't be the one that usually ends this face"], "electron_barrier_eV": 0.68, "hole_barrier_eV": 2.47, "hse06_band_gap_eV": 3.15, "interface_energy_J_per_m2": 1.33, "interface_energy_with_no_reservoir_J_per_m2": 1.43, "values_are": "means over the cells", "cells_without_a_result": 0, "barrier_standard_error_eV": 0.19, "barrier_standard_error_is": "from the 0.27 eV by which such a contact's cells usually scatter", "chemical_potentials_against_the_elements_eV": {"Ga": -0.65, "N": -0.65, "Pd": -0.18, "B": -0.55}, "cells": [{"contact_face": "(010)", "contact_strains_percent": [0.7, -1.5], "area_angstrom2": 52.8, "formula": "B20Ga54N54Pd58", "electron_barrier_eV": 0.59, "hole_barrier_eV": 2.56, "interface_energy_J_per_m2": 1.36, "rough_electron_barrier_at_the_opposite_face_eV": 1.58, "k_mesh": [6, 4, 1], "largest_force_eV_per_angstrom": 0.091, "relaxation_settled": true, "thickest_mixed_layer_angstrom": 0.0, "contact_atoms": 78, "contact_atoms_over_3.6_angstrom_from_the_semiconductors": 58, "structure_from_the_learned_potential": {"lattice_angstrom": [[4.783, 2.761, 0.0], [-4.783, 8.284, 0.0], [0.084, -3.648, 42.644]], "species": ["Pd", "Pd", "Pd", "Pd", "B", "B", "B", "B", "Pd", "Pd", "Pd", "Pd", "Pd", "Pd", "Pd", "Pd", "Ga", "Ga", "Ga", "Ga", "Ga", "Ga", "N", "N", "N", "N", "N", "N", "Ga", "Ga", "Ga", "Ga", "Ga", "Ga", "N", "N", "N", "N", "N", "N", "Ga", "Ga", "Ga", "Ga", "Ga", "Ga", "N", "N", "N", "N", "N", "N", "Ga", "Ga", "Ga", "Ga", "Ga", "Ga", "N", "N", "N", "N", "N", "N", "Ga", "Ga", "Ga", "Ga", "Ga", "Ga", "N", "N", "N", "N", "N", "N", "Ga", "Ga", "Ga", "Ga", "Ga", "Ga", "N", "N", "N", "N", "N", "N", "Ga", "Ga", "Ga", "Ga", "Ga", "Ga", "N", "N", "N", "N", "N", "N", "Ga", "Ga", "Ga", "Ga", "Ga", "Ga", "N", "N", "N", "N", "N", "N", "Ga", "Ga", "Ga", "Ga", "Ga", "Ga", "N", "N", "N", "N", "N", "N", "B", "B", "B", "B", "Pd", "Pd", "Pd", "Pd", "Pd", "Pd", "Pd", "Pd", "Pd", "Pd", "Pd", "Pd", "Pd", "Pd", "B", "B", "B", "B", "Pd", "Pd", "Pd", "Pd", "Pd", "Pd", "Pd", "Pd", "B", "B", "B", "B", "Pd", "Pd", "Pd", "Pd", "Pd", "Pd", "Pd", "Pd", "Pd", "Pd", "Pd", "Pd", "Pd", "Pd", "Pd", "Pd", "B", "B", "B", "B", "Pd", "Pd", "Pd", "Pd", "Pd", "Pd", "Pd", "Pd"], "cartesian_positions_angstrom": [[-2.842, 5.237, -15.163], [-0.088, 5.996, -15.162], [2.262, 1.867, -15.11], [-0.46, 1.052, -15.11], [2.112, 3.974, -14.858], [-3.489, 8.157, -14.857], [-0.203, 8.096, -14.772], [-1.077, 4.096, -14.764], [0.639, 3.974, -13.383], [0.556, 9.641, -13.386], [-1.774, 8.129, -13.367], [2.944, 5.474, -13.367], [-1.622, 5.439, -12.765], [3.096, 2.769, -12.733], [0.74, 1.326, -12.732], [0.693, 6.951, -12.762], [-1.573, 8.284, -10.784], [-1.578, 2.769, -10.783], [-3.186, 5.513, -10.713], [-0.003, 5.523, -10.72], [1.596, 2.752, -10.69], [-0.002, 11.046, -10.697], [0.006, 3.682, -10.079], [0.007, 9.204, -10.079], [-3.164, 9.182, -10.041], [3.187, 3.705, -10.04], [1.609, 6.42, -10.052], [-1.602, 6.459, -10.05], [-0.001, 9.199, -8.104], [-0.003, 3.678, -8.104], [-3.183, 9.195, -8.082], [3.187, 3.685, -8.081], [1.596, 6.433, -8.09], [-1.597, 6.444, -8.089], [-4.784, 8.276, -7.464], [1.59, 2.758, -7.465], [-0.003, 5.517, -7.467], [1.591, 8.278, -7.468], [-1.589, 8.28, -7.457], [-1.591, 2.762, -7.457], [1.594, 8.283, -5.509], [-1.591, 8.283, -5.502], [3.19, 5.523, -5.502], [0.0, 5.52, -5.508], [0.0, -0.003, -5.506], [1.593, 2.761, -5.507], [0.001, 9.203, -4.871], [-3.189, 9.203, -4.874], [1.593, 6.442, -4.874], [-1.595, 6.44, -4.874], [3.188, 3.68, -4.874], [0.0, 3.681, -4.871], [0.0, 9.204, -2.917], [-3.188, 9.204, -2.917], [1.594, 6.443, -2.917], [-1.594, 6.443, -2.917], [3.188, 3.682, -2.917], [0.0, 3.682, -2.917], [1.594, 8.284, -2.277], [-1.594, 8.284, -2.277], [3.188, 5.522, -2.277], [0.0, 5.522, -2.277], [0.0, 0.0, -2.277], [1.594, 2.761, -2.277], [1.594, 8.284, -0.32], [-1.594, 8.284, -0.32], [3.188, 5.522, -0.32], [0.0, 5.522, -0.32], [0.0, 0.0, -0.32], [1.594, 2.761, -0.32], [0.0, 9.204, 0.32], [-3.188, 9.204, 0.32], [1.594, 6.443, 0.32], [-1.594, 6.443, 0.32], [3.188, 3.682, 0.32], [0.0, 3.682, 0.32], [0.0, 9.204, 2.277], [-3.188, 9.204, 2.277], [1.594, 6.443, 2.277], [-1.594, 6.443, 2.277], [3.188, 3.682, 2.277], [0.0, 3.682, 2.277], [1.594, 8.284, 2.917], [-1.594, 8.284, 2.917], [3.188, 5.522, 2.917], [0.0, 5.522, 2.917], [0.0, 0.0, 2.917], [1.594, 2.761, 2.917], [1.598, 8.279, 4.858], [-1.599, 8.293, 4.858], [3.194, 5.52, 4.862], [0.008, 5.515, 4.859], [-0.005, 0.015, 4.859], [1.592, 2.771, 4.862], [0.003, 9.218, 5.476], [-3.2, 9.224, 5.516], [1.604, 6.426, 5.516], [-1.583, 6.442, 5.476], [3.178, 3.688, 5.548], [-0.002, 3.673, 5.548], [-0.001, 9.221, 7.406], [-1.584, 6.44, 7.406], [1.611, 6.418, 7.455], [1.578, 0.954, 7.455], [3.179, 3.695, 7.492], [0.003, 3.672, 7.493], [-1.61, 8.298, 7.99], [1.595, 8.269, 7.99], [-0.01, 0.022, 8.111], [0.01, 5.508, 8.111], [1.595, 2.788, 8.23], [-1.575, 2.755, 8.231], [-1.552, 8.262, 9.906], [1.593, 8.337, 9.906], [0.008, 10.988, 10.046], [-0.049, 5.563, 10.046], [1.601, 2.794, 10.194], [-1.566, 2.756, 10.195], [-0.01, 9.167, 10.49], [-1.634, 6.458, 10.488], [-3.177, 9.196, 10.646], [1.59, 6.463, 10.648], [3.238, 3.666, 10.93], [0.008, 3.738, 10.93], [-2.99, 8.877, 12.031], [1.406, 6.782, 12.032], [3.423, 3.355, 12.338], [-0.168, 4.051, 12.339], [0.254, 8.509, 12.502], [-2.073, 7.017, 12.502], [-4.359, 8.404, 13.504], [2.721, 1.725, 13.504], [-1.932, 4.262, 13.505], [0.312, 5.836, 13.506], [0.523, 3.24, 14.293], [3.065, 4.362, 14.297], [-1.655, 7.697, 14.939], [1.05, 8.534, 14.939], [1.198, 1.158, 16.018], [-1.183, 5.278, 16.112], [-0.808, 10.153, 16.113], [1.599, 5.99, 16.018], [-3.328, 7.37, 16.295], [-0.97, 3.199, 15.823], [-0.067, 7.246, 16.292], [2.283, 3.091, 15.824], [-1.698, 7.728, 17.621], [0.719, 3.559, 17.19], [1.056, 8.479, 17.622], [3.436, 4.374, 17.195], [-4.282, 8.248, 18.536], [-1.798, 4.011, 18.569], [2.568, 1.967, 18.571], [0.216, 5.983, 18.535], [3.702, 3.14, 19.993], [1.322, 7.278, 19.867], [-2.607, 8.559, 19.868], [-0.218, 4.407, 19.992], [-2.338, 6.434, 20.0], [0.042, 2.315, 19.856], [-0.387, 8.572, 20.001], [2.019, 4.408, 19.857], [-4.213, 8.224, 21.29], [-1.862, 4.071, 21.325], [2.592, 1.883, 21.327], [0.228, 6.054, 21.289], [-1.682, 7.695, 22.436], [0.686, 3.56, 22.36], [1.036, 8.51, 22.436], [3.423, 4.344, 22.36], [1.211, 1.188, 23.82], [-1.181, 5.327, 23.838], [-0.763, 10.129, 23.839], [1.631, 5.986, 23.819], [-3.32, 7.358, 23.803], [-0.924, 3.215, 23.724], [-0.074, 7.258, 23.804], [2.32, 3.121, 23.724], [-1.696, 7.745, 25.157], [0.713, 3.59, 25.096], [1.073, 8.473, 25.158], [3.461, 4.352, 25.098], [-4.283, 8.194, 26.393], [-1.856, 4.061, 26.432], [2.585, 1.892, 26.433], [0.17, 6.009, 26.389]]}, "structure_relaxed_in_r2scan": {"lattice_angstrom": [[4.783, 2.761, 0.0], [-4.783, 8.284, 0.0], [0.05, -3.667, 42.58]], "species": ["Pd", "Pd", "Pd", "Pd", "B", "B", "B", "B", "Pd", "Pd", "Pd", "Pd", "Pd", "Pd", "Pd", "Pd", "Ga", "Ga", "Ga", "Ga", "Ga", "Ga", "N", "N", "N", "N", "N", "N", "Ga", "Ga", "Ga", "Ga", "Ga", "Ga", "N", "N", "N", "N", "N", "N", "Ga", "Ga", "Ga", "Ga", "Ga", "Ga", "N", "N", "N", "N", "N", "N", "Ga", "Ga", "Ga", "Ga", "Ga", "Ga", "N", "N", "N", "N", "N", "N", "Ga", "Ga", "Ga", "Ga", "Ga", "Ga", "N", "N", "N", "N", "N", "N", "Ga", "Ga", "Ga", "Ga", "Ga", "Ga", "N", "N", "N", "N", "N", "N", "Ga", "Ga", "Ga", "Ga", "Ga", "Ga", "N", "N", "N", "N", "N", "N", "Ga", "Ga", "Ga", "Ga", "Ga", "Ga", "N", "N", "N", "N", "N", "N", "Ga", "Ga", "Ga", "Ga", "Ga", "Ga", "N", "N", "N", "N", "N", "N", "B", "B", "B", "B", "Pd", "Pd", "Pd", "Pd", "Pd", "Pd", "Pd", "Pd", "Pd", "Pd", "Pd", "Pd", "Pd", "Pd", "B", "B", "B", "B", "Pd", "Pd", "Pd", "Pd", "Pd", "Pd", "Pd", "Pd", "B", "B", "B", "B", "Pd", "Pd", "Pd", "Pd", "Pd", "Pd", "Pd", "Pd", "Pd", "Pd", "Pd", "Pd", "Pd", "Pd", "Pd", "Pd", "B", "B", "B", "B", "Pd", "Pd", "Pd", "Pd", "Pd", "Pd", "Pd", "Pd"], "cartesian_positions_angstrom": [[-2.808, 5.27, -15.154], [-0.046, 6.01, -15.155], [2.313, 1.872, -15.091], [-0.428, 1.099, -15.092], [2.164, 3.992, -14.879], [-3.45, 8.193, -14.879], [-0.155, 8.119, -14.76], [-1.035, 4.124, -14.758], [0.706, 4.011, -13.401], [0.622, 9.681, -13.4], [-1.716, 8.182, -13.348], [3.02, 5.498, -13.349], [-1.572, 5.485, -12.795], [3.135, 2.782, -12.74], [0.769, 1.354, -12.74], [0.757, 6.97, -12.794], [-1.585, 8.288, -10.8], [-1.586, 2.765, -10.8], [-3.189, 5.51, -10.744], [-0.011, 5.529, -10.749], [1.599, 2.752, -10.713], [-0.005, 11.054, -10.718], [0.002, 3.684, -10.078], [0.002, 9.206, -10.077], [-3.169, 9.186, -10.027], [3.183, 3.706, -10.028], [1.601, 6.421, -10.051], [-1.608, 6.459, -10.051], [-0.006, 9.201, -8.118], [-0.007, 3.678, -8.119], [-3.19, 9.196, -8.088], [3.181, 3.684, -8.088], [1.588, 6.434, -8.104], [-1.604, 6.442, -8.104], [-4.79, 8.276, -7.454], [1.583, 2.758, -7.454], [-0.01, 5.516, -7.462], [1.584, 8.278, -7.462], [-1.593, 8.28, -7.452], [-1.597, 2.764, -7.452], [1.589, 8.281, -5.514], [-1.595, 8.281, -5.507], [3.186, 5.523, -5.507], [-0.005, 5.519, -5.513], [-0.004, -0.005, -5.508], [1.588, 2.76, -5.508], [-0.002, 9.202, -4.862], [-3.191, 9.202, -4.865], [1.589, 6.441, -4.865], [-1.598, 6.439, -4.865], [3.185, 3.68, -4.865], [-0.003, 3.681, -4.862], [0.0, 9.204, -2.917], [-3.188, 9.204, -2.917], [1.594, 6.443, -2.917], [-1.594, 6.443, -2.917], [3.188, 3.682, -2.917], [0.0, 3.682, -2.917], [1.594, 8.284, -2.277], [-1.594, 8.284, -2.277], [3.188, 5.522, -2.277], [0.0, 5.522, -2.277], [0.0, 0.0, -2.277], [1.594, 2.761, -2.277], [1.594, 8.284, -0.32], [-1.594, 8.284, -0.32], [3.188, 5.522, -0.32], [0.0, 5.522, -0.32], [0.0, 0.0, -0.32], [1.594, 2.761, -0.32], [0.0, 9.204, 0.32], [-3.188, 9.204, 0.32], [1.594, 6.443, 0.32], [-1.594, 6.443, 0.32], [3.188, 3.682, 0.32], [0.0, 3.682, 0.32], [0.0, 9.204, 2.277], [-3.188, 9.204, 2.277], [1.594, 6.443, 2.277], [-1.594, 6.443, 2.277], [3.188, 3.682, 2.277], [0.0, 3.682, 2.277], [1.594, 8.284, 2.917], [-1.594, 8.284, 2.917], [3.188, 5.522, 2.917], [0.0, 5.522, 2.917], [0.0, 0.0, 2.917], [1.594, 2.761, 2.917], [1.598, 8.278, 4.869], [-1.598, 8.292, 4.869], [3.193, 5.517, 4.87], [0.007, 5.512, 4.869], [-0.006, 0.013, 4.869], [1.591, 2.77, 4.87], [0.004, 9.218, 5.477], [-3.199, 9.224, 5.511], [1.605, 6.426, 5.511], [-1.581, 6.441, 5.477], [3.177, 3.686, 5.545], [-0.003, 3.671, 5.545], [-0.001, 9.219, 7.422], [-1.583, 6.438, 7.422], [1.614, 6.416, 7.464], [1.579, 0.954, 7.464], [3.18, 3.694, 7.506], [0.005, 3.672, 7.506], [-1.611, 8.298, 7.981], [1.596, 8.266, 7.981], [-0.007, 0.022, 8.103], [0.014, 5.509, 8.103], [1.596, 2.786, 8.228], [-1.574, 2.754, 8.228], [-1.556, 8.265, 9.92], [1.594, 8.331, 9.92], [0.01, 10.983, 10.058], [-0.052, 5.567, 10.058], [1.599, 2.788, 10.209], [-1.572, 2.757, 10.209], [-0.006, 9.163, 10.473], [-1.635, 6.463, 10.474], [-3.178, 9.19, 10.647], [1.585, 6.464, 10.647], [3.24, 3.657, 10.922], [0.001, 3.744, 10.922], [-2.998, 8.877, 12.049], [1.403, 6.777, 12.049], [3.424, 3.344, 12.345], [-0.178, 4.06, 12.345], [0.165, 8.416, 12.514], [-2.198, 6.986, 12.514], [-4.382, 8.373, 13.477], [2.675, 1.747, 13.497], [-1.937, 4.212, 13.497], [0.274, 5.831, 13.477], [0.54, 3.306, 14.338], [3.129, 4.344, 14.338], [-1.642, 7.723, 14.911], [1.08, 8.53, 14.911], [1.172, 1.167, 15.995], [-1.186, 5.289, 16.118], [-0.8, 10.143, 16.118], [1.591, 5.962, 15.994], [-3.297, 7.378, 16.241], [-0.963, 3.19, 15.859], [-0.047, 7.271, 16.241], [2.276, 3.102, 15.86], [-1.677, 7.754, 17.574], [0.71, 3.57, 17.208], [1.089, 8.486, 17.575], [3.442, 4.362, 17.208], [-4.256, 8.239, 18.532], [-1.794, 4.006, 18.55], [2.568, 1.975, 18.55], [0.219, 6.01, 18.532], [3.727, 3.145, 19.94], [1.353, 7.282, 19.869], [-2.588, 8.586, 19.87], [-0.202, 4.426, 19.94], [-2.305, 6.457, 19.973], [0.075, 2.328, 19.849], [-0.349, 8.592, 19.973], [2.048, 4.433, 19.849], [-4.207, 8.213, 21.264], [-1.844, 4.061, 21.282], [2.59, 1.905, 21.282], [0.221, 6.066, 21.263], [-1.679, 7.723, 22.41], [0.694, 3.586, 22.347], [1.06, 8.501, 22.41], [3.447, 4.34, 22.347], [1.193, 1.191, 23.777], [-1.2, 5.334, 23.792], [-0.769, 10.11, 23.793], [1.622, 5.97, 23.776], [-3.329, 7.358, 23.758], [-0.939, 3.22, 23.689], [-0.081, 7.255, 23.758], [2.314, 3.109, 23.69], [-1.716, 7.758, 25.112], [0.696, 3.606, 25.052], [1.073, 8.451, 25.111], [3.465, 4.333, 25.053], [-4.28, 8.183, 26.35], [-1.849, 4.053, 26.382], [2.58, 1.906, 26.382], [0.158, 6.019, 26.35]]}}, {"contact_face": "(011)", "contact_strains_percent": [5.7, 0.7], "area_angstrom2": 52.8, "formula": "B15Ga55N54Pd44", "electron_barrier_eV": 0.77, "hole_barrier_eV": 2.39, "interface_energy_J_per_m2": 1.31, "rough_electron_barrier_at_the_opposite_face_eV": 1.15, "k_mesh": [6, 4, 1], "largest_force_eV_per_angstrom": 0.1, "relaxation_settled": true, "thickest_mixed_layer_angstrom": 0.5, "contact_atoms": 59, "contact_atoms_over_3.6_angstrom_from_the_semiconductors": 39, "structure_from_the_learned_potential": {"lattice_angstrom": [[4.783, 2.761, 0.0], [-4.783, 8.284, 0.0], [-1.613, 2.86, 38.687]], "species": ["B", "B", "Pd", "Pd", "Pd", "Pd", "B", "B", "Pd", "Pd", "Pd", "Pd", "Pd", "Pd", "Ga", "Ga", "Ga", "Ga", "Ga", "Ga", "N", "N", "N", "N", "N", "N", "Ga", "Ga", "Ga", "Ga", "Ga", "Ga", "N", "N", "N", "N", "N", "N", "Ga", "Ga", "Ga", "Ga", "Ga", "Ga", "N", "N", "N", "N", "N", "N", "Ga", "Ga", "Ga", "Ga", "Ga", "Ga", "N", "N", "N", "N", "N", "N", "Ga", "Ga", "Ga", "Ga", "Ga", "Ga", "N", "N", "N", "N", "N", "N", "Ga", "Ga", "Ga", "Ga", "Ga", "Ga", "N", "N", "N", "N", "N", "N", "Ga", "Ga", "Ga", "Ga", "Ga", "Ga", "N", "N", "N", "N", "N", "N", "Ga", "Ga", "Ga", "Ga", "Ga", "Ga", "N", "N", "N", "N", "N", "N", "Ga", "Ga", "Ga", "Ga", "Ga", "Ga", "N", "N", "N", "N", "N", "N", "B", "B", "B", "Ga", "Pd", "Pd", "Pd", "Pd", "Pd", "Pd", "Pd", "Pd", "Pd", "Pd", "B", "B", "Pd", "Pd", "Pd", "Pd", "B", "B", "Pd", "Pd", "Pd", "Pd", "Pd", "Pd", "Pd", "Pd", "B", "B", "Pd", "Pd", "Pd", "Pd", "B", "B", "Pd", "Pd", "Pd", "Pd", "Pd", "Pd", "Pd", "Pd"], "cartesian_positions_angstrom": [[-1.476, 7.121, -15.288], [2.254, 3.783, -15.168], [2.163, 1.608, -15.017], [0.448, 6.139, -14.987], [-3.299, 7.119, -14.119], [3.236, 5.328, -13.98], [1.294, 7.825, -13.998], [0.296, 1.632, -13.978], [0.997, 3.686, -13.382], [-0.764, 8.19, -13.408], [3.786, 2.729, -12.998], [-1.353, 5.389, -12.922], [1.537, 1.046, -12.444], [1.327, 6.48, -12.426], [-1.517, 8.265, -10.799], [3.179, 5.532, -10.795], [-0.006, 11.033, -10.694], [1.616, 2.814, -10.715], [-3.15, 5.519, -10.679], [-0.086, 5.471, -10.668], [0.038, 9.194, -10.076], [-3.141, 9.196, -10.06], [3.194, 3.718, -10.073], [-0.019, 3.643, -10.066], [1.577, 6.405, -10.023], [-1.608, 6.468, -10.021], [0.006, 9.198, -8.1], [3.189, 3.692, -8.098], [-0.009, 3.665, -8.089], [-1.6, 6.45, -8.063], [-3.174, 9.202, -8.089], [1.588, 6.43, -8.058], [0.002, -0.001, -7.485], [1.597, 2.761, -7.478], [-0.01, 5.507, -7.464], [1.591, 8.277, -7.46], [-1.586, 8.288, -7.46], [3.186, 5.517, -7.456], [1.592, 8.284, -5.496], [-1.591, 8.287, -5.498], [3.19, 5.519, -5.494], [-0.002, 5.517, -5.498], [0.002, 0.0, -5.512], [1.596, 2.761, -5.508], [0.0, 9.207, -4.875], [-3.189, 9.204, -4.879], [1.593, 6.44, -4.876], [-1.595, 6.443, -4.876], [3.19, 3.677, -4.878], [0.002, 3.678, -4.875], [0.0, 9.204, -2.917], [-3.188, 9.204, -2.917], [1.594, 6.443, -2.917], [-1.594, 6.443, -2.917], [3.188, 3.682, -2.917], [0.0, 3.682, -2.917], [1.594, 8.284, -2.277], [-1.594, 8.284, -2.277], [3.188, 5.522, -2.277], [0.0, 5.522, -2.277], [0.0, 0.0, -2.277], [1.594, 2.761, -2.277], [1.594, 8.284, -0.32], [-1.594, 8.284, -0.32], [3.188, 5.522, -0.32], [0.0, 5.522, -0.32], [0.0, 0.0, -0.32], [1.594, 2.761, -0.32], [0.0, 9.204, 0.32], [-3.188, 9.204, 0.32], [1.594, 6.443, 0.32], [-1.594, 6.443, 0.32], [3.188, 3.682, 0.32], [0.0, 3.682, 0.32], [0.0, 9.204, 2.277], [-3.188, 9.204, 2.277], [1.594, 6.443, 2.277], [-1.594, 6.443, 2.277], [3.188, 3.682, 2.277], [0.0, 3.682, 2.277], [1.594, 8.284, 2.917], [-1.594, 8.284, 2.917], [3.188, 5.522, 2.917], [0.0, 5.522, 2.917], [0.0, 0.0, 2.917], [1.594, 2.761, 2.917], [1.598, 8.285, 4.865], [-1.597, 8.287, 4.857], [3.191, 5.524, 4.862], [0.002, 5.524, 4.859], [-0.002, 0.007, 4.864], [1.594, 2.766, 4.862], [-0.003, 9.206, 5.495], [-3.189, 9.211, 5.513], [1.596, 6.437, 5.512], [-1.587, 6.446, 5.509], [3.182, 3.687, 5.519], [0.0, 3.685, 5.522], [-0.015, 9.203, 7.429], [-1.582, 6.454, 7.449], [0.004, 3.689, 7.462], [3.179, 3.69, 7.462], [1.602, 6.435, 7.45], [1.593, 0.93, 7.456], [-3.186, 5.528, 8.038], [4.771, 2.761, 8.069], [-1.602, 8.287, 8.114], [-1.578, 2.766, 8.134], [1.586, 2.775, 8.145], [0.005, 5.52, 8.144], [1.567, 8.249, 9.948], [-4.743, 8.256, 9.994], [-1.634, 8.332, 10.078], [-1.621, 2.802, 10.077], [1.576, 2.705, 10.097], [0.066, 5.563, 10.096], [0.01, 9.178, 10.604], [1.627, 6.488, 10.67], [-1.614, 6.452, 10.656], [1.55, 0.908, 10.69], [3.178, 3.69, 10.676], [0.013, 3.679, 10.836], [-1.699, 6.206, 12.054], [3.402, 3.608, 12.078], [-0.036, 3.824, 12.255], [0.314, 9.211, 12.515], [2.094, 7.216, 12.728], [0.615, 0.723, 12.74], [-0.091, 5.628, 13.259], [2.956, 1.965, 13.302], [-2.354, 7.182, 13.809], [2.828, 4.697, 13.771], [0.533, 3.109, 14.159], [0.125, 8.15, 14.697], [-1.75, 4.538, 15.265], [4.761, 2.723, 15.242], [2.59, 3.16, 15.292], [-1.091, 6.59, 15.527], [-2.318, 9.325, 15.818], [0.848, 5.653, 15.819], [-2.922, 6.61, 16.627], [3.479, 4.75, 16.536], [1.726, 7.234, 17.009], [0.626, 1.069, 17.001], [1.234, 3.147, 17.013], [-0.386, 7.664, 17.32], [-0.997, 4.806, 17.873], [-0.656, 10.486, 17.85], [-2.804, 8.696, 18.527], [1.659, 5.714, 18.502], [-0.301, 2.027, 19.123], [1.406, 8.53, 19.247], [0.339, 4.077, 19.344], [-0.723, 8.975, 19.367], [2.25, 3.172, 19.71], [-0.896, 6.878, 19.876], [-1.472, 4.092, 20.54], [0.134, 10.576, 20.562], [3.131, 4.726, 20.924], [-2.725, 6.93, 21.038], [-2.081, 8.995, 21.138], [1.023, 5.199, 21.107], [0.375, 2.278, 21.791], [0.808, 8.018, 21.896], [-1.357, 6.247, 22.582], [2.998, 3.253, 22.539], [-3.691, 7.891, 23.122], [2.756, 6.134, 23.08]]}, "structure_relaxed_in_r2scan": {"lattice_angstrom": [[4.783, 2.761, 0.0], [-4.783, 8.284, 0.0], [-1.584, 2.803, 38.638]], "species": ["B", "B", "Pd", "Pd", "Pd", "Pd", "B", "B", "Pd", "Pd", "Pd", "Pd", "Pd", "Pd", "Ga", "Ga", "Ga", "Ga", "Ga", "Ga", "N", "N", "N", "N", "N", "N", "Ga", "Ga", "Ga", "Ga", "Ga", "Ga", "N", "N", "N", "N", "N", "N", "Ga", "Ga", "Ga", "Ga", "Ga", "Ga", "N", "N", "N", "N", "N", "N", "Ga", "Ga", "Ga", "Ga", "Ga", "Ga", "N", "N", "N", "N", "N", "N", "Ga", "Ga", "Ga", "Ga", "Ga", "Ga", "N", "N", "N", "N", "N", "N", "Ga", "Ga", "Ga", "Ga", "Ga", "Ga", "N", "N", "N", "N", "N", "N", "Ga", "Ga", "Ga", "Ga", "Ga", "Ga", "N", "N", "N", "N", "N", "N", "Ga", "Ga", "Ga", "Ga", "Ga", "Ga", "N", "N", "N", "N", "N", "N", "Ga", "Ga", "Ga", "Ga", "Ga", "Ga", "N", "N", "N", "N", "N", "N", "B", "B", "B", "Ga", "Pd", "Pd", "Pd", "Pd", "Pd", "Pd", "Pd", "Pd", "Pd", "Pd", "B", "B", "Pd", "Pd", "Pd", "Pd", "B", "B", "Pd", "Pd", "Pd", "Pd", "Pd", "Pd", "Pd", "Pd", "B", "B", "Pd", "Pd", "Pd", "Pd", "B", "B", "Pd", "Pd", "Pd", "Pd", "Pd", "Pd", "Pd", "Pd"], "cartesian_positions_angstrom": [[-1.478, 7.188, -15.274], [2.212, 3.856, -15.16], [2.13, 1.704, -14.997], [0.419, 6.211, -14.961], [-3.339, 7.191, -14.174], [3.211, 5.407, -13.983], [1.324, 7.89, -13.97], [0.244, 1.676, -13.939], [0.959, 3.731, -13.372], [-0.758, 8.263, -13.409], [3.734, 2.807, -13.018], [-1.409, 5.471, -12.966], [1.523, 1.025, -12.466], [1.321, 6.517, -12.422], [-1.506, 8.262, -10.829], [3.18, 5.527, -10.829], [0.0, 11.023, -10.734], [1.627, 2.808, -10.76], [-3.137, 5.518, -10.686], [-0.088, 5.46, -10.715], [0.046, 9.191, -10.067], [-3.136, 9.195, -10.062], [3.2, 3.712, -10.071], [-0.012, 3.636, -10.072], [1.58, 6.397, -10.016], [-1.595, 6.468, -10.012], [0.01, 9.194, -8.114], [3.192, 3.686, -8.118], [-0.005, 3.658, -8.114], [-1.594, 6.444, -8.076], [-3.171, 9.196, -8.115], [1.59, 6.42, -8.077], [0.007, -0.004, -7.476], [1.6, 2.754, -7.471], [-0.006, 5.499, -7.452], [1.594, 8.269, -7.451], [-1.584, 8.285, -7.449], [3.19, 5.512, -7.448], [1.593, 8.278, -5.504], [-1.591, 8.284, -5.504], [3.191, 5.515, -5.504], [-0.001, 5.511, -5.505], [0.003, -0.003, -5.52], [1.597, 2.756, -5.518], [0.003, 9.204, -4.866], [-3.188, 9.201, -4.868], [1.594, 6.436, -4.865], [-1.593, 6.44, -4.866], [3.191, 3.674, -4.868], [0.004, 3.673, -4.865], [0.0, 9.204, -2.917], [-3.188, 9.204, -2.917], [1.594, 6.443, -2.917], [-1.594, 6.443, -2.917], [3.188, 3.682, -2.917], [0.0, 3.682, -2.917], [1.594, 8.284, -2.277], [-1.594, 8.284, -2.277], [3.188, 5.522, -2.277], [0.0, 5.522, -2.277], [0.0, 0.0, -2.277], [1.594, 2.761, -2.277], [1.594, 8.284, -0.32], [-1.594, 8.284, -0.32], [3.188, 5.522, -0.32], [0.0, 5.522, -0.32], [0.0, 0.0, -0.32], [1.594, 2.761, -0.32], [0.0, 9.204, 0.32], [-3.188, 9.204, 0.32], [1.594, 6.443, 0.32], [-1.594, 6.443, 0.32], [3.188, 3.682, 0.32], [0.0, 3.682, 0.32], [0.0, 9.204, 2.277], [-3.188, 9.204, 2.277], [1.594, 6.443, 2.277], [-1.594, 6.443, 2.277], [3.188, 3.682, 2.277], [0.0, 3.682, 2.277], [1.594, 8.284, 2.917], [-1.594, 8.284, 2.917], [3.188, 5.522, 2.917], [0.0, 5.522, 2.917], [0.0, 0.0, 2.917], [1.594, 2.761, 2.917], [1.59, 8.281, 4.875], [-1.606, 8.284, 4.868], [3.18, 5.52, 4.872], [-0.006, 5.522, 4.868], [-0.009, 0.003, 4.874], [1.584, 2.761, 4.87], [-0.01, 9.203, 5.492], [-3.197, 9.209, 5.516], [1.587, 6.436, 5.513], [-1.595, 6.444, 5.507], [3.174, 3.682, 5.512], [-0.009, 3.682, 5.513], [-0.026, 9.198, 7.44], [-1.595, 6.451, 7.463], [-0.012, 3.684, 7.467], [3.16, 3.68, 7.468], [1.585, 6.43, 7.469], [1.578, 0.929, 7.478], [-3.199, 5.527, 8.04], [4.753, 2.753, 8.062], [-1.612, 8.285, 8.11], [-1.593, 2.755, 8.113], [1.565, 2.776, 8.144], [-0.015, 5.512, 8.138], [1.55, 8.244, 9.97], [-4.764, 8.249, 10.003], [-1.643, 8.341, 10.093], [-1.645, 2.782, 10.067], [1.529, 2.715, 10.124], [0.045, 5.541, 10.113], [0.006, 9.18, 10.624], [1.608, 6.473, 10.641], [-1.621, 6.458, 10.651], [1.531, 0.909, 10.656], [3.155, 3.671, 10.664], [-0.048, 3.673, 10.846], [-1.667, 6.235, 12.06], [3.381, 3.58, 12.076], [-0.287, 3.782, 12.294], [0.311, 9.281, 12.563], [2.258, 7.176, 12.719], [0.593, 0.764, 12.731], [-0.029, 5.649, 13.231], [2.926, 1.969, 13.325], [-2.292, 7.235, 13.778], [2.87, 4.706, 13.734], [0.548, 3.134, 14.213], [0.232, 8.121, 14.679], [-1.708, 4.555, 15.239], [4.785, 2.73, 15.204], [2.612, 3.17, 15.287], [-1.046, 6.607, 15.501], [-2.257, 9.302, 15.827], [0.893, 5.622, 15.807], [-2.885, 6.608, 16.6], [3.549, 4.775, 16.495], [1.782, 7.21, 16.954], [0.676, 1.041, 16.937], [1.314, 3.126, 17.029], [-0.335, 7.638, 17.288], [-0.963, 4.809, 17.837], [-0.647, 10.496, 17.807], [-2.781, 8.673, 18.521], [1.7, 5.704, 18.488], [-0.292, 2.045, 19.102], [1.421, 8.552, 19.215], [0.374, 4.093, 19.326], [-0.726, 8.991, 19.34], [2.265, 3.148, 19.704], [-0.847, 6.879, 19.848], [-1.47, 4.114, 20.484], [0.151, 10.604, 20.494], [3.165, 4.742, 20.86], [-2.708, 6.918, 20.964], [-2.032, 8.978, 21.114], [1.044, 5.181, 21.085], [0.4, 2.326, 21.753], [0.79, 8.042, 21.851], [-1.358, 6.244, 22.529], [3.02, 3.262, 22.472], [-3.708, 7.924, 23.039], [2.748, 6.185, 23.02]]}}], "notes_on_the_results": {"notes": ["the search could add or remove atoms at the chemical potentials given, as if from a reservoir, and the interface energy includes what that gained; had the two crystals been their only source, with pure elements left over, the same cells would give 1.43 J/m², or less if those elements reacted in turn"]}, "run_times": ["structure search with the learned potential PET-MAD, 2 runs (168 to 186 atoms): 859 to 1,324 s each on 16 vCPUs (AMD EPYC).", "r²SCAN relaxation in our DFT code, 2 runs (168 to 186 atoms): 237 to 532 s each on 16 vCPUs (AMD EPYC).", "r²SCAN single point in our DFT code (186 atoms): 1,343 s on 60 vCPUs (Intel Xeon).", "r²SCAN single point in our DFT code (168 atoms): 505 s on 16 vCPUs (AMD EPYC)."]}